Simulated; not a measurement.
{"formula": "Li2ZrO3", "space_group": "C2/c", "property": "relaxed structure and ground state", "method": {"name": "optB88-vdW", "program": "VASP 6.6.1", "in_general": "The crystal is relaxed with density functional theory in VASP, a plane-wave PAW code, using optB88-vdW, a nonlocal van der Waals functional, with spin. DFT starts from a learned potential's guess (PET-MAD or PET-OMat) where that lies near the starting structure, and from the starting structure too where the guess goes far. A few collinear magnetic orders are tried wherever a moment survives, and the relaxation keeps the starting symmetry unless such an order lowers it. All this is at 0 K, for perfectly ordered crystals, without zero-point energy, spin–orbit coupling or a Hubbard U. VASP gives the energies, forces and stresses, and our own optimiser moves the atoms and the cell, with the stress corrected for the finite cutoff."}, "values": {"volume_Å3_per_atom": 10.19, "density_g_per_cm3": 4.16, "formation_energy_eV_per_atom": -2.999, "band_gap_eV": 3.93, "least_direct_gap_eV": 3.94, "magnetic_order": "none"}, "structure": {"cell": {"a": 5.378, "b": 9.064, "c": 5.407, "beta": 111.85}, "sites": [["Li", "4e", 0, 0.2413, 0.25], ["Li", "4e", 0, 0.9247, 0.25], ["Zr", "4e", 0, 0.5912, 0.25], ["O", "4c", 0.25, 0.25, 0], ["O", "8f", 0.2318, 0.424, 0.5117]], "relaxed_in": "optB88-vdW", "starting_structure": "a calculated one from the Materials Project", "before_relaxation": {"space_group": "C2/c", "cell": {"a": 5.349, "b": 9.029, "c": 5.385, "beta": 111.78}, "sites": [["Li", "4e", 0, 0.2403, 0.25], ["Li", "4e", 0, 0.9242, 0.25], ["Zr", "4e", 0, 0.5913, 0.25], ["O", "4c", 0.25, 0.25, 0], ["O", "8f", 0.2321, 0.4241, 0.5117]]}}, "notes_on_the_results": {"notes": ["Relaxed Li₂ZrO₃: space group C2/c, 12 atoms in the primitive cell, 10.19 Å³ per atom, 4.16 g/cm³", "Neighbours: Li1 has 6 O (2 at 2.15 and 4 at 2.23 Å) [LiO₆ octahedron, angles 84 to 95°]. Li2 has 6 O (2 at 2.06, 2 at 2.19 and 2 at 2.37 Å) [LiO₆ octahedron, uneven bonds, angles 86 to 96°]. Zr has 6 O (2 at 2.09, 2 at 2.10 and 2 at 2.13 Å) [ZrO₆ octahedron, angles 83 to 93°]. O1 has 2 Zr at 2.09 Å and 4 Li (2 at 2.19 and 2 at 2.23 Å). O2 has 4 Li at 2.06 to 2.37 Å and 2 Zr at 2.10 and 2.13 Å. The shortest Li–Li distance is 2.87 Å, Li–Zr 3.01 Å and Zr–Zr 3.17 Å.", "Formation energy: −2.999 eV per atom, from bcc Li (space group Im-3m), hcp Zr (space group P6_3/mmc) and O₂ molecules.", "Magnetism: no moments survive from a start with parallel spins.", "Band gap (optB88-vdW): 3.93 eV, indirect, from Γ to the zone-boundary point k = (0, 1, 0). The least direct gap is 3.94 eV, at the zone-boundary point k = (0, 1, 0). Here k is in the reciprocal axes of the conventional cell."]}, "run_times": {"this_calculation": ["VASP, optB88-vdW single point, 2 runs (12 atoms): 86 s (180 k-points) and 99 s (32 k-points, spin-polarised, light settings) on 16 vCPUs (AMD EPYC).", "The learned potential PET-OMat, finite-difference Hessian to precondition DFT's relaxation (12 atoms): 10 s on 4 vCPUs (AMD EPYC).", "VASP, optB88-vdW relaxation (12 atoms, 32 k-points, 3 steps): 84 s on 16 vCPUs (Intel Xeon).", "VASP, optB88-vdW single point with band energies (12 atoms, 84 k-points, bands at 160 k-points): 2.1 min on 16 vCPUs (AMD EPYC).", "Together these used 1.8 vCPU-hours."]}}